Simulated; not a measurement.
{"material": "amorphous Ti₀.₉Sm₀.₁O₁.₁₉N₀.₅₁ on monolayer MoS₂", "family": "amorphous insulators on monolayer channels", "design": {"channel": "MoS2", "host": "Ti", "guest": "Sm", "share": 0.1, "nitrogen": 0.3}, "what": "one periodic stack of amorphous Ti₀.₉Sm₀.₁O₁.₁₉N₀.₅₁ and monolayer MoS₂, with two interfaces", "formula": "Mo12Sm4Ti37H8N22O51S24", "method": "A stack is periodic, with one perfect trigonal prismatic sheet of 12 formula units between the two faces of a film of the insulator. The film was melted and quenched alone by the learned potential PET-MAD, with every mass set to 25 u, and four hydrogens on each face, which extra anions balance (two H₂O in an oxide). Restraints kept it within 21 Å, the anions apart, and each hydrogen on an anion near its face. That potential, with D3's dispersion, laid the sheet on the film and set the stack's height. Then r²SCAN+rVV10 relaxed its atoms for up to about eight steps at Γ, and r²SCAN at one other k-point lined up the sheet and the film's middle by the potentials at their atoms. The insulator's edges are medians over 6 cells of the glass alone, which PET-MAD quenched and r²SCAN relaxed. They are from PBE0 with 1/ε∞ of exact exchange, in one snapshot of PET-MAD's zero-point and 300 K vibrations. The sheet is cut from the 2H crystal, as r²SCAN+rVV10 relaxes that. Its edges are the free sheet's in HSE06, each moved as spin–orbit coupling moves r²SCAN's. The code is our DFT code, but for the crystal, the spin–orbit shifts and the glass's ε∞, which are VASP's.", "check_against_measurements": {"summary": "This method failed its check, against 20 barriers for holes by photoemission on MoS₂ and WS₂ of one or more layers. A change of insulator was 1.31 eV off (root mean square), where 0.5 was allowed and predicting no change gives 1.28. The values were 1.0 eV off, and the worst, one each of TiO₂ and ZnO, 2.5 eV. Three changes of channel on silica were 0.95 eV off, against 0.57. Six conduction edges by internal photoemission were from 0.4 eV too low to 1.4 eV too high. These figures are from before hydrogen was tethered to the anions in the melt. The channel's gap, which the barrier for electrons subtracts, is unchecked, as are the density, the permittivity and the bonds.", "properties": {}}, "known_limit": "Where our DFT code holds a lanthanide's 4f shell in the core, it uses pslibrary's PAW files with an added f projector. That projector was set by agreement with VASP, so a repeat in VASP isn't wholly independent.", "caveats": ["The barriers rest on the dipoles of the film's faces, which the potential and the assumed amount of hydrogen set, and the standard errors leave that out. The potential feels no long-range field, and nothing keeps a film unpolarised. So a stack's barriers are for the film's middle, between faces whose own can differ by 2 eV. An insulator that is grown on a sheet may meet it quite differently, and its screening of the sheet's gap isn't included.", "A stack has a gap if r²SCAN gives it over 0.3 eV at its one k-point. The others are averaged in, and the mean is unsound if they are the majority.", "The learned potential treated Sm as Y. DFT has Sm with its 4f shell in the core, so the edges leave out any 4f levels.", "By our own rule, a cell is partly crystallised if its cations' strongest Bragg peak is over half a perfect crystal's. Glassy ones have 0.15 to 0.4 of it, and some lie between.", "The hybrid's gaps of these glasses can miss those of real films by about 2 eV either way. Silica's is 9.9 eV against a measured 8.9 (Afanas'ev and Stesmans, 2000).", "The quick quench leaves defects in some films, such as molecules of water, or silicon with under four anions."], "against_photoemission": "This very pair wasn't compared. In the check's TiO₂ on monolayer MoS₂, the barrier for holes is within 0.1 eV of one group's measured value. In the check's TiO₂ on multilayer MoS₂, the barrier for holes is 2.49 eV above one group's measured value. Those two groups' measurements conflict by about 2.5 eV, once the calculated change with thickness is allowed for. Nitrogen moves the valence edge, and this design may miss by another amount.", "this_stack": {"electron_barrier_ev": 0.749, "hole_barrier_ev": 0.406, "r2scan_gap_at_one_k_point_ev": 1.935}, "mean_of_all_stacks": {"electron_barrier_ev": 0.571, "hole_barrier_ev": 0.584, "percent_with_a_gap": 93.75}, "partly_crystallised": false, "strongest_bragg_peak_of_the_cations": 0.281, "closest_pair_across_without_hydrogen": {"atoms": "S–O", "angstrom": 2.64}, "hydrogens_on_no_anion": 0, "oxygens_with_two_or_more_hydrogens": 0, "quench_ps": 14.7, "structure_from_learned_potential": {"lattice_angstrom": [[11.0, 0.0, 0.0], [-5.5, 9.526, 0.0], [0.0, 0.0, 21.481]], "sites_fractional": [["Mo", 0.164, 0.705, 0.0565], ["S", 0.8283, 0.3692, 0.9839], ["S", 0.8309, 0.3716, 0.1288], ["Mo", 0.3306, 0.0371, 0.0587], ["S", 0.998, 0.7061, 0.9843], ["S", 0.9958, 0.703, 0.1292], ["Mo", 0.1618, 0.2039, 0.0592], ["S", 0.8303, 0.8712, 0.9846], ["S", 0.8279, 0.8712, 0.1279], ["Mo", 0.3303, 0.5381, 0.0566], ["S", 0.9968, 0.2035, 0.9849], ["S", 0.9939, 0.2062, 0.1288], ["Mo", 0.4964, 0.8704, 0.0578], ["S", 0.164, 0.5377, 0.9834], ["S", 0.1629, 0.5385, 0.1281], ["Mo", 0.4973, 0.3694, 0.0574], ["S", 0.1629, 0.0404, 0.9883], ["S", 0.1628, 0.0365, 0.1308], ["Mo", 0.6621, 0.7035, 0.0562], ["S", 0.3283, 0.3676, 0.9865], ["S", 0.3312, 0.372, 0.129], ["Mo", 0.8282, 0.0376, 0.0569], ["S", 0.4959, 0.7048, 0.9842], ["S", 0.4968, 0.7031, 0.1293], ["Mo", 0.663, 0.2035, 0.0575], ["S", 0.332, 0.8724, 0.9858], ["S", 0.3292, 0.869, 0.1304], ["Mo", 0.8303, 0.5369, 0.0562], ["S", 0.4958, 0.2022, 0.9854], ["S", 0.4979, 0.205, 0.1306], ["Mo", 0.9961, 0.8707, 0.0578], ["S", 0.6625, 0.5361, 0.9841], ["S", 0.6639, 0.5377, 0.1284], ["Mo", 0.9958, 0.3714, 0.0559], ["S", 0.6612, 0.0368, 0.9852], ["S", 0.6629, 0.0374, 0.13], ["Ti", 0.8322, 0.6271, 0.7566], ["N", 0.9949, 0.1757, 0.5469], ["O", 0.4471, 0.3014, 0.392], ["Ti", 0.825, 0.7564, 0.4911], ["Ti", 0.8126, 0.0346, 0.5314], ["Ti", 0.9669, 0.1596, 0.8156], ["Sm", 0.5169, 0.6339, 0.5423], ["O", 0.6415, 0.5618, 0.3577], ["Ti", 0.7674, 0.0809, 0.6848], ["Ti", 0.6534, 0.4268, 0.5521], ["N", 0.899, 0.7517, 0.5654], ["Ti", 0.7206, 0.333, 0.6756], ["O", 0.6666, 0.7178, 0.6221], ["O", 0.3773, 0.0453, 0.4876], ["N", 0.131, 0.1859, 0.3462], ["O", 0.1647, 0.369, 0.6105], ["Ti", 0.8685, 0.8262, 0.6453], ["O", 0.6947, 0.9485, 0.3174], ["Ti", 0.0347, 0.1418, 0.6355], ["N", 0.2941, 0.8127, 0.6806], ["N", 0.037, 0.561, 0.298], ["Ti", 0.17, 0.8975, 0.6803], ["O", 0.8, 0.0413, 0.8516], ["O", 0.4372, 0.695, 0.2814], ["Ti", 0.9765, 0.3688, 0.7313], ["O", 0.3411, 0.6865, 0.5194], ["N", 0.4461, 0.5766, 0.744], ["Ti", 0.5014, 0.8265, 0.3489], ["N", 0.5936, 0.9052, 0.7011], ["Ti", 0.7508, 0.1217, 0.371], ["N", 0.8662, 0.2271, 0.2876], ["N", 0.0998, 0.4208, 0.491], ["Ti", 0.9721, 0.6458, 0.6019], ["N", 0.9457, 0.1623, 0.7277], ["N", 0.9732, 0.7236, 0.6794], ["O", 0.6297, 0.1502, 0.7074], ["Ti", 0.0448, 0.2214, 0.2761], ["O", 0.1778, 0.3927, 0.2436], ["O", 0.8511, 0.0663, 0.4307], ["O", 0.0143, 0.3458, 0.8207], ["N", 0.9296, 0.906, 0.3471], ["O", 0.9934, 0.912, 0.4669], ["O", 0.2379, 0.7111, 0.8385], ["O", 0.6628, 0.526, 0.7923], ["O", 0.9038, 0.3145, 0.3952], ["Ti", 0.2947, 0.3202, 0.4034], ["Ti", 0.1974, 0.3111, 0.5275], ["Ti", 0.0009, 0.3854, 0.5732], ["O", 0.7788, 0.4921, 0.62], ["N", 0.6753, 0.5605, 0.4858], ["Ti", 0.6474, 0.442, 0.418], ["Ti", 0.2774, 0.5749, 0.4502], ["Ti", 0.1413, 0.7981, 0.8311], ["O", 0.3497, 0.0721, 0.662], ["O", 0.3483, 0.8557, 0.3338], ["O", 0.6139, 0.2974, 0.4828], ["Ti", 0.4012, 0.2634, 0.6455], ["Ti", 0.2866, 0.7417, 0.5989], ["O", 0.4622, 0.4442, 0.2596], ["O", 0.1647, 0.8132, 0.5783], ["Ti", 0.5845, 0.7331, 0.6946], ["N", 0.1592, 0.4937, 0.724], ["Ti", 0.6527, 0.5465, 0.2759], ["N", 0.8314, 0.0005, 0.6234], ["O", 0.5748, 0.2387, 0.5966], ["O", 0.3228, 0.1118, 0.2877], ["N", 0.4428, 0.2265, 0.814], ["N", 0.1799, 0.9348, 0.7665], ["O", 0.5051, 0.4327, 0.5863], ["O", 0.6592, 0.2359, 0.3505], ["O", 0.2148, 0.9548, 0.8811], ["O", 0.7741, 0.763, 0.7267], ["O", 0.46, 0.7145, 0.4118], ["Ti", 0.0014, 0.0467, 0.4084], ["O", 0.1785, 0.9309, 0.3789], ["Ti", 0.4668, 0.9735, 0.6724], ["O", 0.2612, 0.2073, 0.5776], ["O", 0.4634, 0.9424, 0.5873], ["Sm", 0.2501, 0.529, 0.8194], ["Ti", 0.8243, 0.9013, 0.2809], ["O", 0.3757, 0.4257, 0.8442], ["Ti", 0.3446, 0.5077, 0.2823], ["Ti", 0.2388, 0.0812, 0.8219], ["N", 0.0646, 0.9893, 0.6408], ["N", 0.9977, 0.0437, 0.2437], ["Ti", 0.9771, 0.4672, 0.4469], ["Ti", 0.4764, 0.4214, 0.7658], ["O", 0.9484, 0.6897, 0.8211], ["Ti", 0.2965, 0.4795, 0.6801], ["N", 0.3085, 0.3124, 0.7028], ["O", 0.1372, 0.63, 0.4141], ["O", 0.7502, 0.4521, 0.2659], ["O", 0.1007, 0.8266, 0.2729], ["Sm", 0.4218, 0.0813, 0.3802], ["Ti", 0.5409, 0.1165, 0.5315], ["Sm", 0.17, 0.9973, 0.5326], ["O", 0.5717, 0.0023, 0.4007], ["O", 0.718, 0.8355, 0.5078], ["O", 0.7063, 0.114, 0.5241], ["Ti", 0.1588, 0.7677, 0.3423], ["O", 0.8478, 0.4464, 0.7379], ["O", 0.5614, 0.3566, 0.7006], ["O", 0.9002, 0.4661, 0.526], ["N", 0.3474, 0.4492, 0.4766], ["O", 0.834, 0.4985, 0.3967], ["N", 0.8714, 0.2911, 0.6466], ["O", 0.104, 0.5687, 0.606], ["O", 0.113, 0.1391, 0.8379], ["Ti", 0.8319, 0.3896, 0.3212], ["O", 0.1784, 0.1762, 0.4617], ["Ti", 0.1168, 0.9929, 0.2986], ["O", 0.7407, 0.7243, 0.2478], ["O", 0.4034, 0.6444, 0.6302], ["O", 0.2821, 0.4694, 0.3636], ["H", 0.0262, 0.5825, 0.2527], ["H", 0.3629, 0.2082, 0.274], ["H", 0.0994, 0.5168, 0.2963], ["H", 0.8066, 0.1833, 0.2484], ["H", 0.7632, 0.9505, 0.8705], ["H", 0.4943, 0.2567, 0.8556], ["H", 0.4986, 0.1939, 0.7877], ["H", 0.3697, 0.3762, 0.8822]]}, "structure_after_r2scan": {"lattice_angstrom": [[11.0, 0.0, 0.0], [-5.5, 9.526, 0.0], [0.0, 0.0, 21.481]], "sites_fractional": [["Mo", 0.1692, 0.7218, 0.0555], ["S", 0.8347, 0.3868, 0.9824], ["S", 0.8356, 0.3884, 0.1282], ["Mo", 0.3351, 0.0543, 0.0571], ["S", 0.0032, 0.7228, 0.9829], ["S", 0.0011, 0.7195, 0.1284], ["Mo", 0.1667, 0.2208, 0.059], ["S", 0.8356, 0.8877, 0.983], ["S", 0.8328, 0.8868, 0.1275], ["Mo", 0.3352, 0.5547, 0.0565], ["S", 0.0024, 0.2204, 0.9837], ["S", 0.9982, 0.2217, 0.1292], ["Mo", 0.5017, 0.8871, 0.0568], ["S", 0.1692, 0.5538, 0.9828], ["S", 0.168, 0.5556, 0.1283], ["Mo", 0.5021, 0.3866, 0.0559], ["S", 0.1681, 0.0586, 0.9867], ["S", 0.1684, 0.0527, 0.1305], ["Mo", 0.6676, 0.7198, 0.0551], ["S", 0.332, 0.3849, 0.9857], ["S", 0.3374, 0.3887, 0.1289], ["Mo", 0.8342, 0.0542, 0.0558], ["S", 0.5008, 0.7208, 0.9829], ["S", 0.5028, 0.7202, 0.1291], ["Mo", 0.6686, 0.221, 0.056], ["S", 0.3376, 0.8895, 0.9844], ["S", 0.3345, 0.8865, 0.1297], ["Mo", 0.8354, 0.554, 0.0549], ["S", 0.5005, 0.2193, 0.9834], ["S", 0.5029, 0.2215, 0.1295], ["Mo", 0.0017, 0.8879, 0.0567], ["S", 0.6675, 0.5529, 0.9823], ["S", 0.6687, 0.5531, 0.1277], ["Mo", 0.0014, 0.3879, 0.0554], ["S", 0.6673, 0.0535, 0.9836], ["S", 0.6684, 0.0547, 0.1293], ["Ti", 0.8316, 0.6251, 0.7584], ["N", 0.9953, 0.1685, 0.548], ["O", 0.4475, 0.3069, 0.3914], ["Ti", 0.8254, 0.7507, 0.4918], ["Ti", 0.8128, 0.0291, 0.5339], ["Ti", 0.9629, 0.1535, 0.815], ["Sm", 0.5154, 0.6311, 0.5424], ["O", 0.6498, 0.5671, 0.3586], ["Ti", 0.7705, 0.0801, 0.684], ["Ti", 0.6445, 0.4138, 0.5516], ["N", 0.9048, 0.7542, 0.5659], ["Ti", 0.7176, 0.3278, 0.6756], ["O", 0.6673, 0.7128, 0.6253], ["O", 0.3733, 0.0342, 0.4888], ["N", 0.1275, 0.186, 0.3457], ["O", 0.1657, 0.3671, 0.6103], ["Ti", 0.868, 0.8208, 0.6479], ["O", 0.6927, 0.9479, 0.3164], ["Ti", 0.0411, 0.1376, 0.6368], ["N", 0.2944, 0.8052, 0.6845], ["N", 0.0389, 0.5593, 0.2989], ["Ti", 0.1695, 0.8866, 0.6825], ["O", 0.7942, 0.0254, 0.8476], ["O", 0.4445, 0.6953, 0.2831], ["Ti", 0.9735, 0.3656, 0.7333], ["O", 0.3331, 0.6806, 0.5209], ["N", 0.4441, 0.5692, 0.7454], ["Ti", 0.5031, 0.8258, 0.351], ["N", 0.5951, 0.9014, 0.7027], ["Ti", 0.7538, 0.1215, 0.3704], ["N", 0.8672, 0.225, 0.2875], ["N", 0.0965, 0.413, 0.4909], ["Ti", 0.9676, 0.6364, 0.6024], ["N", 0.9468, 0.1605, 0.7275], ["N", 0.9663, 0.7121, 0.6804], ["O", 0.6288, 0.1441, 0.7064], ["Ti", 0.048, 0.2238, 0.2751], ["O", 0.1824, 0.3947, 0.2418], ["O", 0.8517, 0.0635, 0.4297], ["O", 0.0048, 0.3377, 0.822], ["N", 0.9268, 0.9051, 0.3438], ["O", 0.987, 0.9017, 0.4621], ["O", 0.2311, 0.7082, 0.8439], ["O", 0.66, 0.5173, 0.7906], ["O", 0.9035, 0.3118, 0.3946], ["Ti", 0.291, 0.3184, 0.4033], ["Ti", 0.1944, 0.305, 0.5274], ["Ti", 0.9986, 0.3796, 0.5737], ["O", 0.7715, 0.4835, 0.6186], ["N", 0.6762, 0.553, 0.4872], ["Ti", 0.6475, 0.4397, 0.4175], ["Ti", 0.2763, 0.5743, 0.4492], ["Ti", 0.1314, 0.7914, 0.8364], ["O", 0.3456, 0.063, 0.6656], ["O", 0.3475, 0.851, 0.3342], ["O", 0.6097, 0.2866, 0.4811], ["Ti", 0.3941, 0.2529, 0.6458], ["Ti", 0.2857, 0.7343, 0.6011], ["O", 0.4648, 0.4427, 0.2619], ["O", 0.1618, 0.8036, 0.5842], ["Ti", 0.5836, 0.7287, 0.697], ["N", 0.1567, 0.4879, 0.7265], ["Ti", 0.6562, 0.5496, 0.2767], ["N", 0.8328, 0.9961, 0.6246], ["O", 0.5684, 0.2272, 0.5962], ["O", 0.3176, 0.1124, 0.2858], ["N", 0.4412, 0.2141, 0.8111], ["N", 0.173, 0.9217, 0.7689], ["O", 0.4976, 0.4213, 0.5857], ["O", 0.6599, 0.2333, 0.3491], ["O", 0.2071, 0.9546, 0.8828], ["O", 0.7766, 0.7629, 0.7298], ["O", 0.461, 0.7121, 0.4146], ["Ti", 0.0004, 0.044, 0.4066], ["O", 0.1734, 0.9265, 0.3774], ["Ti", 0.4665, 0.9667, 0.6741], ["O", 0.2502, 0.1971, 0.5801], ["O", 0.4599, 0.9326, 0.5892], ["Sm", 0.2494, 0.5232, 0.8242], ["Ti", 0.8233, 0.9038, 0.2785], ["O", 0.3794, 0.414, 0.8444], ["Ti", 0.3474, 0.5083, 0.2828], ["Ti", 0.2359, 0.0745, 0.8207], ["N", 0.063, 0.9821, 0.6454], ["N", 0.9996, 0.0463, 0.2417], ["Ti", 0.977, 0.4633, 0.4475], ["Ti", 0.4744, 0.4114, 0.7654], ["O", 0.9397, 0.6799, 0.8259], ["Ti", 0.2943, 0.4752, 0.6819], ["N", 0.302, 0.3041, 0.7025], ["O", 0.1368, 0.627, 0.4151], ["O", 0.7526, 0.4545, 0.2663], ["O", 0.1037, 0.8249, 0.271], ["Sm", 0.4214, 0.0805, 0.3812], ["Ti", 0.5398, 0.1088, 0.5308], ["Sm", 0.16, 0.9833, 0.533], ["O", 0.5747, 0.9996, 0.4024], ["O", 0.7204, 0.8317, 0.5084], ["O", 0.7082, 0.1103, 0.5274], ["Ti", 0.1582, 0.7656, 0.3414], ["O", 0.8443, 0.4418, 0.7376], ["O", 0.5563, 0.3488, 0.6994], ["O", 0.9015, 0.463, 0.5268], ["N", 0.3415, 0.4437, 0.4763], ["O", 0.8339, 0.4943, 0.3967], ["N", 0.8681, 0.2859, 0.6468], ["O", 0.0982, 0.5607, 0.6086], ["O", 0.1133, 0.1389, 0.8348], ["Ti", 0.8316, 0.3879, 0.321], ["O", 0.1758, 0.1708, 0.4607], ["Ti", 0.1147, 0.9886, 0.296], ["O", 0.7415, 0.726, 0.2458], ["O", 0.4021, 0.6419, 0.6332], ["O", 0.2796, 0.4695, 0.3633], ["H", 0.0314, 0.5784, 0.2529], ["H", 0.3597, 0.2103, 0.2738], ["H", 0.1027, 0.5167, 0.3002], ["H", 0.8039, 0.1773, 0.2497], ["H", 0.7494, 0.9246, 0.8498], ["H", 0.4951, 0.2448, 0.8521], ["H", 0.4953, 0.1812, 0.7838], ["H", 0.375, 0.3634, 0.8816]]}, "definitions": "The barrier for holes is the channel's valence edge less the insulator's, and that for electrons is the insulator's conduction edge less the channel's. By our own rule, the glass's valence edge passes over one filled level for every 20 anions, which in oxides usually puts it 0.2 to 0.7 eV under the highest, and with nitrogen can put it further. Its conduction edge passes over up to as many empty levels that are spread over fewer than ten atoms.", "run_times": ["r²SCAN and HSE06 on the channel in our DFT code, 2 runs (3 to 12 atoms): 8 to 30 s each on 16 vCPUs (AMD EPYC, Intel Xeon).", "melt, quench and vibrations of the glass with PET-MAD, 6 runs (105 atoms): 2,198 to 2,518 s each on 4 vCPUs (AMD EPYC).", "r²SCAN relaxation of the glass in our DFT code, 6 runs (105 atoms): 183 to 1,029 s each on 16 vCPUs (AMD EPYC, Intel Xeon).", "levels of the glass in our DFT code, once with HSE06 and twice with dielectric-dependent PBE0, 6 runs (105 atoms): 328 to 604 s each on 16 vCPUs (AMD EPYC, Intel Xeon).", "melt and quench of the film with PET-MAD, 16 runs (122 atoms): 1,576 to 4,232 s each on 4 vCPUs (AMD EPYC).", "relaxation of the sheet on the film with PET-MAD and D3, 16 runs (158 atoms): 434 to 843 s each on 4 vCPUs (AMD EPYC).", "r²SCAN+rVV10 relaxation of the stack in our DFT code, 16 runs (158 atoms): 72 to 212 s each on 16 vCPUs (AMD EPYC, Intel Xeon)."]}